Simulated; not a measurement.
{"series": "Core levels after adsorption of the methylchlorosilanes on hydroxylated monoclinic HfO₂(-111), with 2.3 terminal OH and 2.3 bridging OH per nm²", "what_changes": "the number of Cl", "about": "These values are gathered from the members' own records, and the series may have further members that aren't given here. A pair of members is compared in the methods that have both. The methods disagree on it if two put it in opposite orders, each by more than any stated margin, and it's otherwise too close to tell if one is within that margin. Signs are counted likewise. A percentage is null where the mean size is within the margin. Agreement between methods doesn't show that they're right.", "quantities": [{"quantity": "Si 2p3/2 binding energy from the clean face's vacuum level, in eV", "methods_and_checks": ["Plane-wave PAW DFT in VASP 6.6.1, as the difference of total energies with and without a core hole, corrected on a surface for the hole's periodic images. Each functional takes the same structure, which r²SCAN+rVV10 in our DFT code relaxed, mostly from a learned potential's proposal. Each element's binding energies are tied to one measured line, so the functionals' agreement on their size shows little, and it's their changes between members that test them. The runs have a frozen core, and on our test molecules r²SCAN's 2p shifts of Al, Si, P and S were on average 6 to 7% larger than all-electron PySCF's, by up to 0.6 eV, and some metals' were off by as large a share or more. A small shift whose initial- and final-state parts nearly cancel can be off by a larger one. A member with unlike atoms of an element gives the sort that its note names. Unless the quantity names an element, that atom can be of another element from one member to the next, as the one that binds comes first. Outside metals each face has its own zero, its vacuum level, so a change of binding energy between faces includes that of their potentials, and spectra wouldn't show it as it stands. Members can differ in their site and coverage, and their own records have the known errors."], "members": [{"member": "SiMe3Cl", "note": "2p3/2 of Si in SiMe3Cl, bonded to 3 C and Cl; its sort is unchecked against measurements", "r²SCAN": 106.77, "HSE06": 106.82, "PBEsol": 106.68}, {"member": "SiMe2Cl2", "note": "2p3/2 of Si in SiMe2Cl2, bonded to 2 C and Cl, and to O of the surface; its own record has a doubt; its sort is unchecked against measurements", "r²SCAN": 107.19, "HSE06": 107.29, "PBEsol": 107.04}, {"member": "SiMeCl3", "note": "2p3/2 of Si in SiMeCl3, bonded to C and 3 Cl, and to O of the surface; its sort is unchecked against measurements", "r²SCAN": 108.15, "HSE06": 108.26, "PBEsol": 107.94}, {"member": "SiCl4", "note": "2p3/2 of Si in SiCl4, bonded to 4 Cl, and to O of the surface; its own record has a doubt; its sort is unchecked against measurements", "r²SCAN": 108.86, "HSE06": 108.98, "PBEsol": 108.58}], "agreement": {"margin": 0.1, "all methods": {"on_each_member's_sign": {"agree": 4, "disagree": 0}, "on_each_pair's_order": {"agree": 6, "disagree": 0}}, "HSE06 against r²SCAN": {"on_each_member's_sign": {"agree": 4, "disagree": 0}, "on_each_pair's_order": {"agree": 6, "disagree": 0}, "mean_difference": 0.095, "mean_absolute_difference_as_percent_of_the_mean_size": 0.1, "mean_absolute_difference_in_changes_between_members_as_percent_of_their_mean_size": 3.0}, "PBEsol against r²SCAN": {"on_each_member's_sign": {"agree": 4, "disagree": 0}, "on_each_pair's_order": {"agree": 6, "disagree": 0}, "mean_difference": -0.182, "mean_absolute_difference_as_percent_of_the_mean_size": 0.2, "mean_absolute_difference_in_changes_between_members_as_percent_of_their_mean_size": 8.7}}}, {"quantity": "shift of the named atom's line from the free molecule's, in eV", "methods_and_checks": ["Plane-wave PAW DFT in VASP 6.6.1, as the difference of total energies with and without a core hole, corrected on a surface for the hole's periodic images. Each functional takes the same structure, which r²SCAN+rVV10 in our DFT code relaxed, mostly from a learned potential's proposal. Each element's binding energies are tied to one measured line, so the functionals' agreement on their size shows little, and it's their changes between members that test them. The runs have a frozen core, and on our test molecules r²SCAN's 2p shifts of Al, Si, P and S were on average 6 to 7% larger than all-electron PySCF's, by up to 0.6 eV, and some metals' were off by as large a share or more. A small shift whose initial- and final-state parts nearly cancel can be off by a larger one. A member with unlike atoms of an element gives the sort that its note names. Unless the quantity names an element, that atom can be of another element from one member to the next, as the one that binds comes first. Outside metals each face has its own zero, its vacuum level, so a change of binding energy between faces includes that of their potentials, and spectra wouldn't show it as it stands. Members can differ in their site and coverage, and their own records have the known errors."], "members": [{"member": "SiMe3Cl", "note": "2p3/2 of Si in SiMe3Cl, bonded to 3 C and Cl; counted from free SiMe3Cl's Si bonded to 3 C and Cl; its sort is unchecked against measurements", "r²SCAN": -0.15, "HSE06": -0.13, "PBEsol": -0.21}, {"member": "SiMe2Cl2", "note": "2p3/2 of Si in SiMe2Cl2, bonded to 2 C and Cl, and to O of the surface; counted from free SiMe2Cl2's Si bonded to 2 C and 2 Cl; its own record has a doubt; its sort is unchecked against measurements", "r²SCAN": -0.88, "HSE06": -0.83, "PBEsol": -0.94}, {"member": "SiMeCl3", "note": "2p3/2 of Si in SiMeCl3, bonded to C and 3 Cl, and to O of the surface; counted from free SiMeCl3's Si bonded to C and 3 Cl; its sort is unchecked against measurements", "r²SCAN": -1.01, "HSE06": -0.96, "PBEsol": -1.07}, {"member": "SiCl4", "note": "2p3/2 of Si in SiCl4, bonded to 4 Cl, and to O of the surface; counted from free SiCl4's Si bonded to 4 Cl; its own record has a doubt; its sort is unchecked against measurements", "r²SCAN": -1.34, "HSE06": -1.3, "PBEsol": -1.4}], "agreement": {"margin": 0.1, "all methods": {"on_each_member's_sign": {"agree": 4, "disagree": 0}, "on_each_pair's_order": {"agree": 6, "disagree": 0}}, "HSE06 against r²SCAN": {"on_each_member's_sign": {"agree": 4, "disagree": 0}, "on_each_pair's_order": {"agree": 6, "disagree": 0}, "mean_difference": 0.04, "mean_absolute_difference_as_percent_of_the_mean_size": 4.7, "mean_absolute_difference_in_changes_between_members_as_percent_of_their_mean_size": 2.7}, "PBEsol against r²SCAN": {"on_each_member's_sign": {"agree": 4, "disagree": 0}, "on_each_pair's_order": {"agree": 6, "disagree": 0}, "mean_difference": -0.06, "mean_absolute_difference_as_percent_of_the_mean_size": 7.1, "mean_absolute_difference_in_changes_between_members_as_percent_of_their_mean_size": 0.0}}}, {"quantity": "Cl 2p3/2 binding energy from the clean face's vacuum level, in eV", "methods_and_checks": ["Plane-wave PAW DFT in VASP 6.6.1, as the difference of total energies with and without a core hole, corrected on a surface for the hole's periodic images. Each functional takes the same structure, which r²SCAN+rVV10 in our DFT code relaxed, mostly from a learned potential's proposal. Each element's binding energies are tied to one measured line, so the functionals' agreement on their size shows little, and it's their changes between members that test them. The runs have a frozen core, and on our test molecules r²SCAN's 2p shifts of Al, Si, P and S were on average 6 to 7% larger than all-electron PySCF's, by up to 0.6 eV, and some metals' were off by as large a share or more. A small shift whose initial- and final-state parts nearly cancel can be off by a larger one. A member with unlike atoms of an element gives the sort that its note names. Unless the quantity names an element, that atom can be of another element from one member to the next, as the one that binds comes first. Outside metals each face has its own zero, its vacuum level, so a change of binding energy between faces includes that of their potentials, and spectra wouldn't show it as it stands. Members can differ in their site and coverage, and their own records have the known errors."], "members": [{"member": "SiMe3Cl", "note": "2p3/2 of Cl in SiMe3Cl, bonded to Si, and to Hf of the surface; its sort is unchecked against measurements", "r²SCAN": 205.27, "HSE06": 205.26, "PBEsol": 205.2}, {"member": "SiMe2Cl2", "note": "2p3/2 of Cl in SiMe2Cl2, bonded to Hf of the surface; its own record has a doubt; its sort is unchecked against measurements", "r²SCAN": 203.17, "HSE06": 203.16, "PBEsol": 203.21}, {"member": "SiMeCl3", "note": "2p3/2 of Cl in SiMeCl3, bonded to Si, and to Hf of the surface; the mean of 1 at 204.03 and 1 at 204.93 in r²SCAN; its sort is unchecked against measurements", "r²SCAN": 204.48, "HSE06": 204.48, "PBEsol": 204.46}, {"member": "SiCl4", "note": "2p3/2 of Cl in SiCl4, bonded to Si, and to Hf of the surface; the mean of 1 at 204.16 and 1 at 204.93 in r²SCAN; its own record has a doubt; its sort is unchecked against measurements", "r²SCAN": 204.54, "HSE06": 204.55, "PBEsol": 204.52}], "agreement": {"margin": 0.1, "all methods": {"on_each_member's_sign": {"agree": 4, "disagree": 0}, "on_each_pair's_order": {"agree": 5, "disagree": 0, "too_close_to_tell": 1}}, "HSE06 against r²SCAN": {"on_each_member's_sign": {"agree": 4, "disagree": 0}, "on_each_pair's_order": {"agree": 5, "disagree": 0, "too_close_to_tell": 1}, "mean_difference": -0.0025, "mean_absolute_difference_as_percent_of_the_mean_size": 0.0, "mean_absolute_difference_in_changes_between_members_as_percent_of_their_mean_size": 1.1}, "PBEsol against r²SCAN": {"on_each_member's_sign": {"agree": 4, "disagree": 0}, "on_each_pair's_order": {"agree": 5, "disagree": 0, "too_close_to_tell": 1}, "mean_difference": -0.0175, "mean_absolute_difference_as_percent_of_the_mean_size": 0.0, "mean_absolute_difference_in_changes_between_members_as_percent_of_their_mean_size": 5.2}}}, {"quantity": "C 1s binding energy from the clean face's vacuum level, in eV", "methods_and_checks": ["Plane-wave PAW DFT in VASP 6.6.1, as the difference of total energies with and without a core hole, corrected on a surface for the hole's periodic images. Each functional takes the same structure, which r²SCAN+rVV10 in our DFT code relaxed, mostly from a learned potential's proposal. Each element's binding energies are tied to one measured line, so the functionals' agreement on their size shows little, and it's their changes between members that test them. The runs have a frozen core, and on our test molecules r²SCAN's 2p shifts of Al, Si, P and S were on average 6 to 7% larger than all-electron PySCF's, by up to 0.6 eV, and some metals' were off by as large a share or more. A small shift whose initial- and final-state parts nearly cancel can be off by a larger one. A member with unlike atoms of an element gives the sort that its note names. Unless the quantity names an element, that atom can be of another element from one member to the next, as the one that binds comes first. Outside metals each face has its own zero, its vacuum level, so a change of binding energy between faces includes that of their potentials, and spectra wouldn't show it as it stands. Members can differ in their site and coverage, and their own records have the known errors."], "members": [{"member": "SiMe3Cl", "note": "1s of C in SiMe3Cl, bonded to 3 H and Si; its sort is unchecked against measurements", "r²SCAN": 289.53, "HSE06": 289.57, "PBEsol": 289.51}, {"member": "SiMe2Cl2", "note": "1s of C in SiMe2Cl2, bonded to 3 H and Si; the mean of 1 at 289.29 and 1 at 289.30 in r²SCAN; its own record has a doubt; its sort is unchecked against measurements", "r²SCAN": 289.29, "HSE06": 289.35, "PBEsol": 289.31}, {"member": "SiMeCl3", "note": "1s of C in SiMeCl3, bonded to 3 H and Si; its sort is unchecked against measurements", "r²SCAN": 289.53, "HSE06": 289.58, "PBEsol": 289.55}], "agreement": {"margin": 0.1, "all methods": {"on_each_member's_sign": {"agree": 3, "disagree": 0}, "on_each_pair's_order": {"agree": 2, "disagree": 0, "too_close_to_tell": 1}}, "HSE06 against r²SCAN": {"on_each_member's_sign": {"agree": 3, "disagree": 0}, "on_each_pair's_order": {"agree": 2, "disagree": 0, "too_close_to_tell": 1}, "mean_difference": 0.05, "mean_absolute_difference_as_percent_of_the_mean_size": 0.0, "mean_absolute_difference_in_changes_between_members_as_percent_of_their_mean_size": 8.3}, "PBEsol against r²SCAN": {"on_each_member's_sign": {"agree": 3, "disagree": 0}, "on_each_pair's_order": {"agree": 2, "disagree": 0, "too_close_to_tell": 1}, "mean_difference": 0.00667, "mean_absolute_difference_as_percent_of_the_mean_size": 0.0, "mean_absolute_difference_in_changes_between_members_as_percent_of_their_mean_size": 16.7}}}, {"quantity": "shift from the substrate's own line, of a surface atom that the species has changed, in eV", "methods_and_checks": ["Plane-wave PAW DFT in VASP 6.6.1, as the difference of total energies with and without a core hole, corrected on a surface for the hole's periodic images. Each functional takes the same structure, which r²SCAN+rVV10 in our DFT code relaxed, mostly from a learned potential's proposal. Each element's binding energies are tied to one measured line, so the functionals' agreement on their size shows little, and it's their changes between members that test them. The runs have a frozen core, and on our test molecules r²SCAN's 2p shifts of Al, Si, P and S were on average 6 to 7% larger than all-electron PySCF's, by up to 0.6 eV, and some metals' were off by as large a share or more. A small shift whose initial- and final-state parts nearly cancel can be off by a larger one. A member with unlike atoms of an element gives the sort that its note names. Unless the quantity names an element, that atom can be of another element from one member to the next, as the one that binds comes first. Outside metals each face has its own zero, its vacuum level, so a change of binding energy between faces includes that of their potentials, and spectra wouldn't show it as it stands. Members can differ in their site and coverage, and their own records have the known errors."], "members": [{"member": "SiMe3Cl", "note": "4f7/2 of surface Hf bonded to 6 O, and to Cl of the species; its sort is unchecked against measurements", "r²SCAN": 0.29, "HSE06": 0.32, "PBEsol": 0.27}, {"member": "SiMe2Cl2", "note": "4f7/2 of surface Hf bonded to 6 O, and to Cl of the species; its own record has a doubt; its sort is unchecked against measurements", "r²SCAN": 0.09, "HSE06": 0.09, "PBEsol": 0.07}, {"member": "SiMeCl3", "note": "4f7/2 of surface Hf bonded to 6 O, and to Cl of the species; its sort is unchecked against measurements", "r²SCAN": 0.07, "HSE06": 0.07, "PBEsol": 0.05}, {"member": "SiCl4", "note": "4f7/2 of surface Hf bonded to 6 O, and to Cl of the species; its own record has a doubt; its sort is unchecked against measurements", "r²SCAN": 0.06, "HSE06": 0.07, "PBEsol": 0.05}], "agreement": {"margin": 0.1, "all methods": {"on_each_member's_sign": {"agree": 1, "disagree": 0, "too_close_to_tell": 3}, "on_each_pair's_order": {"agree": 3, "disagree": 0, "too_close_to_tell": 3}}, "HSE06 against r²SCAN": {"on_each_member's_sign": {"agree": 1, "disagree": 0, "too_close_to_tell": 3}, "on_each_pair's_order": {"agree": 3, "disagree": 0, "too_close_to_tell": 3}, "mean_difference": 0.01, "mean_absolute_difference_as_percent_of_the_mean_size": 7.8, "mean_absolute_difference_in_changes_between_members_as_percent_of_their_mean_size": 14.1}, "PBEsol against r²SCAN": {"on_each_member's_sign": {"agree": 1, "disagree": 0, "too_close_to_tell": 3}, "on_each_pair's_order": {"agree": 3, "disagree": 0, "too_close_to_tell": 3}, "mean_difference": -0.0175, "mean_absolute_difference_as_percent_of_the_mean_size": 13.7, "mean_absolute_difference_in_changes_between_members_as_percent_of_their_mean_size": 4.2}}}]}